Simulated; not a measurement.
{"material": "amorphous Si₆₈Li₃₂ oxide", "family": "silicate glasses and oxynitrides", "design": {"base": "Si", "second": "Li", "second_percent": 32, "third": null, "third_percent": 0, "fourth": null, "fourth_percent": 0, "nitrogen": 0}, "nominal_atomic_percent": {"Li": 12.7, "O": 60.32, "Si": 26.98}, "method": "One cell of this glass, which learned potentials quenched from the melt and DFT then relaxed. One cell's values scatter about the glass's. Springs kept the hot anions from pairing. So fast a quench leaves more disorder than a real glass has, and the composition may really crystallise or unmix. VASP then calculated the cells in r²SCAN+rVV10 at one k-point, without spin. A cell counts as relaxed if no force is over 0.15 eV/Å. A learned potential proposes how the ions follow a strain or a field, and directions in which it slides are pinned. That can leave one cell's modulus a fifth too high. The moduli are Voigt's averages, an upper bound. Neighbours are counted within 1.32 times the cation's usual distance to its three nearest anions, and their means are over the cations. The mean bond length averages each kind of bond's median. The formation energy is from the elements' crystals and molecules, whose runs had their own cutoff and k-meshes, with no correction. The electrons' responses are plain r²SCAN's. The spectrum is of independent electrons on a finer mesh, with the empty bands raised by HSE06's shift. Tauc's line is fitted where α is 30,000 to 200,000 per cm, and no gap is given where it ends well below the cells' lowest transitions. The index is at 633 nm, from ε∞ in a finite field, with that spectrum's dispersion.", "check_against_measurements": {"summary": "Against measurements on dense films and bulk glasses of oxides and oxynitrides, this method's mean error, and its root-mean-square error in a change, were: density 1% low and 5% (45 cases); Young's modulus 18% low and 21% (29 cases); index 1% high and 3% (34 cases); dielectric constant κ 3% low and 37% (76 cases); Tauc gap 13% low and 23% (31 cases, and 1 with no value). Over amorphous materials of all sorts, they were 1% high and 2% for 50 bond lengths, and 1% high and 13% for 53 coordination numbers. No formation energy or thermal conductivity was compared.", "properties": {"density": {"bar": "met", "least_change_taken_as_resolved": "12%"}, "Young's modulus": {"bar": "missed, with an error in a change of 21% (23% among films), against a bar of 11% and 64% for predicting no change", "least_change_taken_as_resolved": "26%"}, "refractive index": {"bar": "missed, with an error in a change of 4.1% among films, against a bar of 3.5% and 19% for predicting no change", "least_change_taken_as_resolved": "7%"}, "dielectric constant κ": {"bar": "missed, with an error in a change of 37% (45% among films), against a bar of 15% and 90% for predicting no change", "least_change_taken_as_resolved": "57%"}, "Tauc gap": {"bar": "missed, with an error in a change of 23%, against a bar of 9% and 39% for predicting no change", "least_change_taken_as_resolved": "26%"}, "mean bond length": {"bar": "missed, with an error in a change of 2.7% among films, against a bar of 2% and 22% for predicting no change", "least_change_taken_as_resolved": "4%"}, "mean coordination number": {"bar": "missed, with an error in a change of 13% (15% among films), against a bar of 10% and 69% for predicting no change", "least_change_taken_as_resolved": "17%"}}}, "atoms_in_the_cell": {"Li": 12, "O": 58, "Si": 26}, "density_g_per_cm3": 2.344, "youngs_modulus_gpa": 63.606, "mean_coordination": 3.842, "mean_bond_length_angstrom": 1.725, "formation_energy_ev_per_atom": -2.872, "bulk_modulus_gpa": 37.631, "shear_modulus_gpa": 26.104, "failures": [], "structure_from_the_learned_potential": {"cubic_cell_side_angstrom": 10.734, "positions_angstrom": {"Li": [[0.237, 2.608, 4.939], [5.405, 0.123, 8.505], [9.361, 7.661, 2.402], [0.518, 10.384, 6.318], [1.348, 5.463, 3.906], [6.269, 8.597, 9.292], [0.705, 4.788, 6.815], [7.745, 9.472, 6.696], [3.284, 6.247, 2.633], [0.817, 7.514, 6.481], [2.282, 4.34, 1.257], [0.929, 7.549, 1.238]], "O": [[8.889, 2.742, 5.84], [9.938, 3.594, 8.082], [7.995, 5.317, 7.735], [2.888, 4.439, 3.018], [5.948, 6.812, 4.51], [3.876, 3.202, 5.176], [4.549, 6.839, 6.789], [4.002, 4.604, 7.837], [1.915, 6.148, 7.232], [1.15, 9.076, 2.98], [8.382, 9.233, 3.423], [3.543, 9.285, 3.945], [0.139, 0.029, 1.314], [1.945, 0.939, 3.01], [4.272, 2.228, 2.786], [9.839, 7.68, 0.551], [4.541, 2.056, 7.543], [2.358, 6.97, 3.999], [8.718, 1.272, 7.955], [9.403, 5.404, 9.975], [4.353, 0.603, 5.436], [3.647, 6.797, 9.206], [2.383, 6.141, 0.823], [6.696, 2.808, 1.087], [4.881, 6.904, 0.787], [7.333, 7.083, 10.423], [5.857, 10.263, 3.544], [2.449, 2.294, 0.831], [10.313, 0.297, 3.901], [9.118, 7.543, 8.563], [5.554, 4.445, 3.533], [7.856, 2.554, 3.428], [7.515, 0.422, 1.849], [6.629, 8.699, 1.563], [1.545, 8.998, 5.652], [7.91, 0.466, 4.997], [0.333, 1.74, 10.076], [6.303, 2.402, 5.625], [0.343, 1.596, 6.616], [7.185, 7.531, 6.735], [10.192, 6.466, 3.442], [6.668, 1.22, 9.67], [9.009, 0.071, 10.217], [9.497, 9.438, 5.951], [8.052, 5.2, 4.456], [2.493, 2.831, 9.038], [7.2, 9.897, 8.356], [9.651, 6.54, 6.115], [4.973, 3.201, 9.873], [7.031, 6.177, 2.199], [7.626, 3.549, 9.507], [4.826, 9.66, 9.746], [3.836, 0.096, 1.276], [9.257, 2.143, 1.177], [2.812, 8.59, 0.279], [2.525, 0.264, 9.814], [5.478, 9.073, 5.817], [0.03, 4.481, 5.019]], "Si": [[9.672, 5.623, 4.666], [9.012, 7.002, 10.139], [7.94, 0.372, 9.035], [1.944, 1.74, 10.089], [7.725, 2.071, 4.972], [2.123, 8.499, 4.267], [4.753, 2.076, 5.921], [8.522, 6.767, 7.253], [5.74, 7.48, 5.963], [6.681, 5.6, 3.695], [3.997, 3.21, 8.57], [3.401, 7.068, 0.036], [4.121, 3.654, 3.612], [9.111, 10.146, 4.618], [3.166, 1.365, 2.007], [3.566, 9.989, 10.615], [10.028, 0.982, 0.331], [7.066, 9.82, 2.61], [3.408, 6.132, 7.729], [0.722, 10.612, 2.812], [6.474, 2.724, 10.226], [4.757, 9.979, 4.674], [7.816, 1.998, 1.926], [9.744, 2.227, 7.158], [6.449, 7.176, 1.062], [8.771, 4.439, 8.849]]}}, "structure_relaxed_by_dft": {"cubic_cell_side_angstrom": 10.725, "positions_angstrom": {"Li": [[0.254, 2.587, 4.932], [5.391, 0.107, 8.482], [9.352, 7.674, 2.403], [0.525, 10.374, 6.347], [1.352, 5.446, 3.879], [6.261, 8.568, 9.276], [0.707, 4.778, 6.815], [7.712, 9.491, 6.669], [3.292, 6.237, 2.615], [0.797, 7.51, 6.478], [2.27, 4.322, 1.237], [0.934, 7.573, 1.237]], "O": [[8.887, 2.74, 5.843], [9.932, 3.597, 8.086], [7.985, 5.321, 7.734], [2.889, 4.426, 3.003], [5.944, 6.806, 4.504], [3.868, 3.203, 5.176], [4.544, 6.854, 6.788], [4.005, 4.611, 7.821], [1.908, 6.153, 7.226], [1.154, 9.061, 2.974], [8.37, 9.222, 3.422], [3.543, 9.281, 3.934], [0.14, 0.031, 1.315], [1.948, 0.937, 3.014], [4.282, 2.216, 2.789], [9.822, 7.697, 0.555], [4.549, 2.059, 7.543], [2.38, 6.955, 3.994], [8.699, 1.277, 7.953], [9.39, 5.408, 9.976], [4.341, 0.606, 5.435], [3.641, 6.789, 9.201], [2.365, 6.136, 0.826], [6.685, 2.815, 1.094], [4.865, 6.899, 0.798], [7.32, 7.08, 10.41], [5.854, 10.275, 3.536], [2.447, 2.285, 0.829], [10.304, 0.292, 3.903], [9.117, 7.542, 8.556], [5.559, 4.43, 3.536], [7.864, 2.546, 3.432], [7.52, 0.425, 1.84], [6.616, 8.693, 1.564], [1.548, 8.989, 5.644], [7.912, 0.456, 5.014], [0.329, 1.733, 10.052], [6.299, 2.4, 5.62], [0.35, 1.596, 6.624], [7.184, 7.527, 6.722], [10.187, 6.468, 3.442], [6.651, 1.216, 9.669], [9.0, 0.062, 10.207], [9.49, 9.397, 5.95], [8.047, 5.192, 4.455], [2.489, 2.835, 9.021], [7.184, 9.884, 8.346], [9.654, 6.524, 6.114], [4.961, 3.211, 9.872], [7.02, 6.171, 2.197], [7.615, 3.547, 9.5], [4.818, 9.632, 9.735], [3.835, 0.089, 1.274], [9.254, 2.151, 1.169], [2.79, 8.583, 0.276], [2.525, 0.266, 9.798], [5.487, 9.074, 5.803], [0.033, 4.465, 5.007]], "Si": [[9.667, 5.614, 4.662], [9.002, 7.007, 10.134], [7.925, 0.369, 9.03], [1.94, 1.742, 10.072], [7.727, 2.065, 4.975], [2.129, 8.485, 4.259], [4.751, 2.077, 5.92], [8.522, 6.768, 7.244], [5.738, 7.479, 5.956], [6.678, 5.592, 3.693], [3.996, 3.218, 8.561], [3.387, 7.061, 0.038], [4.121, 3.645, 3.609], [9.109, 10.124, 4.621], [3.169, 1.36, 2.006], [3.558, 9.976, 10.603], [10.018, 0.979, 0.326], [7.06, 9.821, 2.603], [3.404, 6.136, 7.722], [0.724, 10.6, 2.812], [6.461, 2.724, 10.222], [4.756, 9.979, 4.665], [7.814, 2.005, 1.923], [9.737, 2.227, 7.166], [6.435, 7.171, 1.062], [8.76, 4.439, 8.85]]}}, "run_times": ["melt and quench on the learned potential PET-MAD-S 1.6 (with VASP's single points, to correct its pressure), 5 runs (96 to 102 atoms): 5,143 to 7,327 s each on 4 vCPUs (AMD EPYC).", "r²SCAN+rVV10 relaxation in VASP, 6 runs (96 to 102 atoms): 245 to 696 s each on 16 vCPUs (AMD EPYC, Intel Xeon).", "r²SCAN response to a field in VASP, 4 runs (96 to 102 atoms): 446 to 2,054 s each on 16 vCPUs (AMD EPYC, Intel Xeon).", "r²SCAN response to a field in VASP (again, by damped steps, as the Born charges had missed their sum rule), 2 runs (99 to 102 atoms): 1,324 to 2,171 s each on 16 vCPUs (AMD EPYC).", "r²SCAN+rVV10 force constants in VASP, 4 runs (96 to 102 atoms): 431 to 564 s each on 16 vCPUs (AMD EPYC).", "r²SCAN+rVV10 elastic constants in VASP, 6 runs (96 to 102 atoms): 497 to 1,005 s each on 16 vCPUs (AMD EPYC, Intel Xeon).", "HSE06 levels in VASP, 4 runs (96 to 102 atoms): 65 to 155 s each on 16 vCPUs (AMD EPYC, Intel Xeon).", "r²SCAN optical spectrum in VASP, 4 runs (96 to 102 atoms): 316 to 636 s each on 16 vCPUs (AMD EPYC, Intel Xeon).", "melt and quench on the learned potential PET-MAD-S 1.6 (96 atoms): 3,851 s on 4 vCPUs (Intel Xeon)."]}